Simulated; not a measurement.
{"fragment": "SiI2", "formula": "SiI2", "face": "C49-TiSi₂(021)", "about": "Part of a network of reactions for the thermal atomic layer deposition of TiSi2 on itself. The slab was cut from the crystal at rev-vdW-DF2's lattice (a = 3.537, b = 13.585, c = 3.572 Å), and is 8.6 Å thick, with its lowest 56% of atoms held and Si outermost. In rev-vdW-DF2 it had the lowest surface energy, by only 0.1%, of 34 endings of 9 low-index faces that aren't polar, each in its smallest cell, at chemical potentials midway between those of the film's equilibria with its two neighbouring solids. In rev-vdW-DF2's tests of this slab with Cl, CO and an adatom, a finer k-mesh than the energies' moved an energy of adsorption by up to 0.010 eV (0.7%), a wider cell (where the site was the same) by 0.01 eV (0.8%), and more held layers by 0.04 eV (3.3%), where the percentages are of those energies' mean size. By rev-vdW-DF2's static energies this ending would take up more Si even at the film's Si-poor limit, so a lone fragment here binds to a face that would probably be partly covered. The solid TiSi2 of a cycle's reactions is the usual form, against which this one's static energy is -0.015 eV an atom in rev-vdW-DF2. The film is taken to be this form of the crystal, though it may grow in another, or be amorphous.", "method": "Plane-wave PAW DFT. rev-vdW-DF2 made the structures and vibrations, from starts that learned potentials proposed, and r²SCAN+rVV10, optB88-vdW and RPBE are single points on those structures. optB88-vdW is close kin to rev-vdW-DF2, so their agreement shows little, and RPBE has no dispersion, so it binds large fragments too weakly. A star marks what is adsorbed. Each fragment is alone in its cell on a clean face, where a film that grows is crowded and rough. Energies are electronic, with no zero-point energy unless they say so. The slab is Ti30Si60, with its lowest 50 atoms held, in a cell of 1.36 nm² by 25 Å, with a dipole correction. Its k-mesh is 2×2 shifted for structures and 3×3 for energies, which are extrapolated from a Gaussian smearing of 0.2 eV. Each energy had a search for lower electronic states. rev-vdW-DF2's also tested for a magnet, and the other methods have spin only where it found one. Free molecules and solids were relaxed in rev-vdW-DF2 too, in cells and meshes of their own, and each method has one cutoff for them and the slab. Atoms count as bonded within 1.22 times the sum of their covalent radii plus 0.1 Å, and hollows of different stacking aren't told apart. Wavenumbers are with the slab held still, so by the reduced mass the stretch of a bond to one of its atoms is too low, by up to about half where that atom is much the lighter.", "search": "The learned potential PET-MAD relaxed 112 starts, which were made by docking it at random sites. It then tried 64 changes to the lowest. Another learned potential relaxed 144 more starts. DFT relaxed 5 of the proposed structures.", "known_errors": ["Against 9 binding energies of H, O and small molecules on Ru, Rh and Ir, derived from measurements, the mean absolute error was 0.33 eV (29% of the mean size) in rev-vdW-DF2, 0.49 (43%) in r²SCAN+rVV10, 0.33 (29%) in optB88-vdW and 0.29 (25%) in RPBE. In rev-vdW-DF2, all of them were too strong. RPBE's error is mostly that of NH₃ and two alkanes, which it binds too weakly or not at all. In rev-vdW-DF2, 7 differences between them of over 0.2 eV (0.61 on average) were 25% off, and 100% had the right sign. So rev-vdW-DF2 missed our pass mark (0.2 eV and 25%, with differences under 50% off and 85% right in sign). Trends between faces are barely tested. No measured case had a halogen, a precursor or a large ligand, or was on Mo or a compound.", "A random 75 early fragments were searched again, about three times as hard and from another seed. In rev-vdW-DF2 that found a state over 0.1 eV lower (3% of a mean formation energy) in 6 of them, by at most 0.8 eV. The larger ones among them had had about 50 to 65 starts on PET-MAD, where later ones have 112."], "first_starts_that_became_something_else_on_PET-MAD": {"SiI* + I*": 52, "2 I* + Si*": 7}, "adsorption_energy_eV": {"reaction": "SiI2(g) → SiI2*", "rev-vdW-DF2": -2.36, "r²SCAN+rVV10": -2.58, "optB88-vdW": -2.27, "RPBE": -1.3, "range": "1.28 eV, 60% of their mean size (0.31 eV without RPBE)", "signs": "agree"}, "formation_energy_eV": {"reaction": "2 HI(g) + SiH4(g) → SiI2* + 3 H2(g)", "rev-vdW-DF2": -2.45, "r²SCAN+rVV10": -2.4, "optB88-vdW": -2.39, "RPBE": -1.33, "range": "1.12 eV, 52% of their mean size (0.06 eV without RPBE)", "signs": "agree"}, "desorption": {"about": "Whole, by detailed balance with an ideal gas, assuming that every collision sticks with no barrier, on 15 sites a nm². It may react sooner. The adsorbate's atoms vibrate harmonically on a rigid slab, with imaginary modes and those under 50 cm⁻¹ raised to that, which understates the entropy of what is loosely bound.", "°C": [200, 300, 400], "rev-vdW-DF2_zero_point_change_on_adsorbing_eV": 0.03, "free_energy_of_adsorption_at_10_Pa_eV": {"rev-vdW-DF2": [-1.01, -0.74, -0.48], "r²SCAN+rVV10": [-1.23, -0.96, -0.7], "optB88-vdW": [-0.92, -0.65, -0.39], "RPBE": [0.05, 0.32, 0.58]}, "log10_rate_constant_per_s": {"rev-vdW-DF2": [-7.1, -2.9, 0.0], "r²SCAN+rVV10": [-9.4, -4.8, -1.6], "optB88-vdW": [-6.1, -2.1, 0.7], "RPBE": [4.2, 6.5, 8.0], "range": [13.6, 11.3, 9.6], "range_without_RPBE": [3.3, 2.7, 2.3]}}, "in_rev-vdW-DF2": {"bonded": "I to 1 Si and 1 Ti; Si to 1 Si and 1 Ti", "bonds_to_the_slab_Å": {"I1–Si(s)": [2.65], "I1–Ti(s)": [2.98], "Si2–Si(s)": [2.34], "Si2–Ti(s)": [2.5]}, "own_bonds_Å": {"I1–Si2": 3.0, "Si2–I3": 2.47}, "bader_charge_e": -0.41, "bader_charges_e": {"I1": -0.36, "Si2": 0.39, "I3": -0.44}, "work_function_eV": {"clean": 4.95, "with_it": 4.71}, "d_band_centre_of_the_bonded_atoms_when_clean_eV": 1.01, "largest_move_of_a_slab_atom_Å": 0.34, "wavenumbers_cm-1": "22 26 38 62 74 100 135 245 401", "poses_and_their_eV_above_it_on_the_structures_mesh": [["I to 1 Si and 1 Ti; Si to 1 Si and 1 Ti", 0.0], ["Si to 1 Si and 1 Ti; I to 1 Si and 1 Ti", 0.0], ["Si to 2 Si", 0.08], ["Si to 2 Si", 0.15]], "structure_Å": "I1 0.00 0.00 1.65; Si2 -2.04 2.15 1.17; I3 -2.83 2.48 3.48; Ti(s) 1.10 0.78 -1.01; Si(s) -0.70 -1.33 -0.53; Ti(s) -1.50 3.13 -1.07; Si(s) -3.43 0.92 -0.26"}, "doubts": ["Some of these results are doubtful; see the notes after them."], "notes_on_the_results": {"doubts": ["In DFT 1 of its 5 starts didn't stay whole, and the lowest of those became SiI* + I*, so this minimum may be a high and short-lived one, whose energy is no guide to how strongly the face binds it."]}, "run_times": ["a search for a fragment's poses with the learned potential PET-MAD (93 atoms): 362 s on 16 vCPUs (AMD EPYC).", "relaxations with a learned potential, and not DFT (93 atoms): 14 s on one shared H100.", "rev-vdW-DF2 relaxation of a slab, 6 runs (90 to 93 atoms): 52 to 239 s each on 16 vCPUs (AMD EPYC, Intel Xeon).", "rev-vdW-DF2 single point on a slab, with a search for lower electronic states, 4 runs (90 to 93 atoms): 31 to 283 s each on 16 vCPUs (AMD EPYC, Intel Xeon).", "r²SCAN+rVV10 single point on a slab, with a search for lower electronic states, 2 runs (90 to 93 atoms): 119 to 585 s each on 16 vCPUs (AMD EPYC, Intel Xeon).", "optB88-vdW single point on a slab, with a search for lower electronic states, 2 runs (90 to 93 atoms): 33 to 165 s each on 16 vCPUs (AMD EPYC, Intel Xeon).", "RPBE single point on a slab, with a search for lower electronic states, 2 runs (90 to 93 atoms): 44 to 59 s each on 16 vCPUs (AMD EPYC, Intel Xeon).", "rev-vdW-DF2 force constants of an adsorbate by finite differences in the DFT code (93 atoms): 265 s on 16 vCPUs (AMD EPYC)."]}